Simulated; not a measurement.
{"formula": "CaTi5O11", "space_group": "Pnma", "property": "Seebeck coefficient against doping and temperature", "of": {"carriers": "electrons"}, "method": {"name": "Boltzmann equation at a constant relaxation time, on HSE06's bands without spin–orbit coupling, as our own script fitted them to its levels and r²SCAN's", "program": "The DFT code and BoltzTraP2 26.3.1", "known_error": "In our only tests with gaps over 1 eV in r²SCAN, on three oxides and TiCoSb, whose gaps reach 2.2 eV, it fell short of all 14 measured coefficients, typically by a third. Those tests were with spin–orbit coupling. Our checks add no k-points between the lines that a note describes, so a value can occasionally be off by several times what they show, above all where many bands cross near an edge, as in a supercell."}, "notes": ["Each mass is that of one parabolic band with as many electrons and the same conductivity or Seebeck coefficient.", "The values without an axis are for grains of all orientations side by side.", "While one sign of carrier conducts, the coefficient depends on how the relaxation time changes with energy, and not on its length. The second set of values has scattering in proportion to the density of states, which in doped crystals missed measurements by more, nearly always falling short, and sometimes had the wrong sign.", "Doping only moves the Fermi level in the static crystal's bands, which is crude at 10²¹ per cm³. Phonon drag and polarons are left out, and whether the crystal can be so doped or so heated isn't calculated.", "The remaining notes are on the crystal's structure and ground state.", "In a wide-gap oxide of Ti, V, Nb, Ta, Mo or W, the gap in r²SCAN is typically 0 to 15% below the measured edge of absorption, by our tests."], "caution": "Some of these results are doubtful; see the notes after them.", "values": {"net_doping_per_cm3": [1e+18, 1e+19, 1e+20, 1e+21], "seebeck_coefficient_microvolt_per_K": {"300 K": [-669, -470, -274, -101], "600 K": [-747, -548, -351, -160], "900 K": [-786, -587, -389, -193]}, "seebeck_coefficient_with_scattering_by_density_of_states_microvolt_per_K": {"300 K": [-635, -437, -244, -76], "600 K": [-712, -514, -317, -128], "900 K": [-751, -553, -354, -159]}, "seebeck_coefficient_by_axis_microvolt_per_K": {"a": {"300 K": [-625, -426, -228, -45], "600 K": [-698, -500, -302, -124], "900 K": [-762, -564, -367, -185]}, "b": {"300 K": [null, null, null, null], "600 K": [null, null, null, null], "900 K": [null, null, null, null]}, "c": {"300 K": [-694, -496, -299, -118], "600 K": [-765, -566, -368, -172], "900 K": [-794, -596, -397, -198]}}, "conductivity_over_relaxation_time_1e18_per_ohm_m_s": {"300 K": [0.0086, 0.086, 0.85, 7.6], "600 K": [0.0076, 0.076, 0.75, 7.0], "900 K": [0.0063, 0.063, 0.63, 5.9]}, "conductivity_over_relaxation_time_by_axis_1e18_per_ohm_m_s": {"a": {"300 K": [0.0065, 0.064, 0.61, 3.3], "600 K": [0.0038, 0.038, 0.36, 2.6], "900 K": [0.0027, 0.027, 0.26, 2.2]}, "b": {"300 K": [null, null, null, null], "600 K": [null, null, null, null], "900 K": [null, null, null, null]}, "c": {"300 K": [0.015, 0.15, 1.5, 17], "600 K": [0.016, 0.16, 1.6, 16], "900 K": [0.014, 0.14, 1.4, 14]}}, "fermi_level_above_the_conduction_band_bottom_eV": {"300 K": [-0.14, -0.08, -0.02, 0.08], "600 K": [-0.33, -0.21, -0.09, 0.05], "900 K": [-0.55, -0.37, -0.19, 0.01]}, "conductivity_mass_in_electron_masses": {"300 K": [3.3, 3.3, 3.3, 3.7], "600 K": [3.7, 3.7, 3.8, 4.0], "900 K": [4.4, 4.4, 4.5, 4.8]}, "seebeck_mass_in_electron_masses": {"300 K": [3.9, 3.9, 3.8, 3.6], "600 K": [3.6, 3.5, 3.5, 3.4], "900 K": [3.2, 3.2, 3.2, 3.0]}, "highest_power_factor_over_relaxation_time_1e10_W_per_m_K2_s": {"300 K": 8.6, "600 K": 18, "900 K": 22}, "doping_at_that_power_factor_per_cm3": {"300 K": 4e+20, "600 K": 9e+20, "900 K": 1e+21}, "seebeck_coefficient_at_that_power_factor_microvolt_per_K": {"300 K": -157, "600 K": -166, "900 K": -193}, "gap_of_these_bands_eV": 4.16}, "structure": {"cell": {"a": 12.047, "b": 17.791, "c": 3.767}, "sites": [["Ca", "4c", 0.1191, 0.25, 0.0066], ["Ti", "4c", 0.4067, 0.25, 0.9729], ["Ti", "8d", 0.0668, 0.0775, 0.5004], ["Ti", "8d", 0.2283, 0.5752, 0.5007], ["O", "4c", 0.4235, 0.25, 0.5015], ["O", "8d", 0.0456, 0.1779, 0.5013], ["O", "8d", 0.0793, 0.5452, 0.5003], ["O", "8d", 0.1063, 0.0765, 0.0007], ["O", "8d", 0.2097, 0.675, 0.4993], ["O", "8d", 0.2403, 0.0544, 0.5006]], "relaxed_in": "r²SCAN", "starting_structure": "a calculated one from the Materials Cloud three-dimensional crystals database, as copied in the data set Massive Atomic Diversity"}, "ground_state": {"method": "r²SCAN", "program": "dft", "energy_above_hull_meV_per_atom": 1, "magnetic_order": "none"}, "notes_on_the_results": {"notes": ["The bands are r²SCAN's, corrected by a fit to HSE06's own levels at 34 k-points. Near the edges the fit misses a point that is left out of it by about 7 meV, on average.", "The bands have a gap of 4.16 eV, against a gap of 3.02 eV in r²SCAN.", "These bands leave out spin–orbit coupling, which in so large a cell could need more than the 108 GiB of memory that we gave a run. It would change the coefficient wherever it splits or moves a band's edge. In the DFT code's r²SCAN, the bands have a gap of 3.02 eV with it, and a gap of 3.02 eV without.", "The sums count the calculated bands' states within 1.2 eV of the band edges, with BoltzTraP2's limit on the Fermi function's argument (fd._FD_XMAX) set to 60. For the second set, our script finds the mean squared velocity at each energy in bins of 0.005 meV, on up to eight randomly shifted k-meshes.", "BoltzTraP2 interpolated the bands from 216 k-points that symmetry leaves distinct, and misses further points near the edges by about 2 meV. The crystal's lattice planes lie up to 17.8 Å apart, so each k-point near a band edge was put on a line of 16 across the zone, at right angles to those planes. As a check, the sums were repeated with lines of half as many, and with a Fourier series that is smoother from one line to the next, each time with other random shifts. That changes the given tables of Seebeck coefficients and conductivities by 4% or less, with a coefficient's size taken as at least 86 μV/K and at most 500. Any that it changes by over 5%, or doesn't give, is null, as is an axis's coefficient wherever its conductivity is. So is any mass or power factor that rests on one, or itself changes by over 10%, or whose best doping isn't settled.", "The highest power factor is sought among the dopings of 10¹⁷ to 10²¹ per cm³ that give the coefficient the carriers' own sign, and leave the Fermi level within 0.5 eV of the gap. At 900 K it is still rising at one of those limits."]}, "run_times": {"this_property": ["r²SCAN single point with band energies, 5 runs (68 atoms, 12 k-points): from 15 s (bands at 4 k-points) to 43 s (bands at 28 k-points) on 16 vCPUs (AMD EPYC), summing to 2.5 min.", "Gaussian-process model of a hybrid's correction to the bands, 3 runs: 1 to 2 s each on 4 vCPUs (Intel Xeon), summing to 4 s.", "HSE06 single point with band energies, 5 runs (68 atoms, 6 k-points, bands at 6 k-points, light settings): 34 to 56 s each on 32 vCPUs, summing to 3.7 min.", "r²SCAN single point with band energies, 4 runs (68 atoms, 12 k-points): from 1.7 min to 3.6 min (both of those: bands at 42 k-points) on 16 vCPUs (Intel Xeon), summing to 9.0 min.", "BoltzTraP2, band interpolation and Boltzmann transport, 3 runs (68 atoms, 64 bands): from 29 s (120 irreducible k-points) to 59 s (216 irreducible k-points) on 4 vCPUs (AMD EPYC), summing to 2.3 min.", "Together these used 5.2 vCPU-hours."]}}